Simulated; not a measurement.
{"formula": "PtHg2", "space_group": "P4/mmm", "property": "sound speeds, the Debye temperature, and rough estimates of the thermal conductivity", "method": {"name": "Christoffel's equation for sound, starting from the crystal as relaxed in BLYP", "program": "dft", "run_in": "BLYP", "by_quantity": ["Debye temperature, longitudinal speed of sound, transverse speed of sound: BLYP, from the elastic constants"], "in_general": "The elastic constants, from strained cells in the ground state's own method, give the speeds and the Debye temperature. Cahill's model gives the conductivity of a glass, and Slack's formula a rough one for the crystal, with no scattering calculated and the anharmonicity guessed from Poisson's ratio. In our test on 51 measured crystals, with r²SCAN's elastic constants, Slack's was typically off by a factor of 2.6, either way. The ground state's own program gives the stresses. Our own scripts fit the elastic constants to them, and apply the published formulas."}, "values": {"longitudinal_sound_speed_of_a_polycrystal_in_km/s": 2.49, "shear_sound_speed_of_a_polycrystal_in_km/s": 1.07, "Debye_mean_of_the_sound_speeds_in_km/s": 1.16, "highest_sound_speed_in_any_direction_in_km/s": 3.22, "lowest_sound_speed_in_any_direction_in_km/s": 0.8, "acoustic_impedance_of_a_polycrystal_in_MRayl": 32.7, "Debye_temperature_from_the_elastic_constants_in_K": 118, "least_lattice_thermal_conductivity_at_300_K_by_Cahill's_model_in_W/(m_K)": 0.29, "lattice_thermal_conductivity_at_300_K_by_Slack's_formula_in_W/(m_K)": null}, "structure": {"cell": {"a": 4.98, "c": 3.039}, "sites": [["Pt", "1a", 0, 0, 0], ["Hg", "2e", 0, 0.5, 0.5]], "relaxed_in": "BLYP", "starting_structure": "a measured one from the Crystallography Open Database"}, "notes_on_the_results": {"notes": ["Sound, from the elastic constants by the DFT code's BLYP: in a polycrystal 2.49 km/s lengthwise and 1.07 in shear, from a bulk modulus of 61.2 GPa, a shear modulus of 15.0 GPa and a density of 13.14 g/cm³. Its acoustic impedance is 32.7 MRayl.", "The three waves' speeds in km/s are 2.59, 0.87 and 0.80 along a; 3.22, 0.80 and 0.80 along c. Over all directions they range from 0.80 to 3.22.", "Debye temperature: 118 K, from a mean speed of 1.16 km/s, which is over the single crystal's directions and weights the slowest waves most.", "Cahill's model gives 0.29 W/(m K) at 300 K for the conductivity that its lattice would have as a glass, which is roughly the least that it could have.", "In BLYP it is a metal, whose electrons carry and scatter heat, so Slack's estimate is left out."]}, "run_times": {"this_calculation": ["BLYP relaxation in a fixed cell for the elastic constants, 4 runs (3 atoms, 5,400 k-points, 1 step): 6 to 12 s each on 16 vCPUs, summing to 37 s."]}}